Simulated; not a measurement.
{"formula": "CsClO3", "space_group": "R3m", "property": "dielectric response", "method": {"name": "r²SCAN perturbation theory, at 0 K", "program": "dft", "known_error": "In our tests against measurements, in r²SCAN, electronic permittivities of main-group and closed-shell compounds were typically 4% too high (65 crystals), and static ones under 20 were 4% off (85, mostly measured at room temperature)."}, "notes": ["The indices and the reflectance, at normal incidence, hold well below the gap and above the vibrations, and the polarisability is by Clausius and Mossotti's relation. A single permittivity is a mean over directions, and the single index and the reflectance follow from the mean electronic permittivity. The principal indices are listed lowest first, and the birefringence is their spread.", "Tensors have x along a and y in the plane of a and b, and a Born tensor is that of the atom at its site's listed position, with a row for each direction of the field.", "The listed frequencies are harmonic, at Γ and transverse, with each degenerate set given once. Stability away from Γ wasn't calculated.", "The static permittivity is for a cell that keeps its shape, so it leaves out any part from a piezoelectric strain.", "The remaining notes are on the crystal's structure and ground state.", "The gap in r²SCAN is typically 20 to 30% too narrow, by our tests."], "structure": {"cell": {"a": 6.434, "c": 8.211}, "sites": [["Cs", "3a", 0, 0, 0], ["Cl", "3a", 0, 0, 0.4644], ["O", "9b", 0.1241, 0.8759, 0.3953]], "relaxed_in": "r²SCAN", "starting_structure": "a measured one from the Crystallography Open Database"}, "values": {"static_permittivity": 5.3, "electronic_permittivity": 2.44, "ionic_permittivity": 2.87, "refractive_index": 1.56, "principal_refractive_indices": [1.492, 1.594, 1.594], "birefringence": 0.102, "reflectance_below_the_gap": 0.048, "electronic_polarisability_Å3_per_formula_unit": 7.58, "static_permittivity_tensor": [[5.57, 0, 0], [0, 5.57, 0], [0, 0, 4.77]], "electronic_permittivity_tensor": [[2.54, 0, 0], [0, 2.54, 0], [0, 0, 2.23]], "born_charges_e": [{"site": "Cs", "mean": 1.34, "tensor": [[1.39, 0, 0], [0, 1.39, 0], [0, 0, 1.24]]}, {"site": "Cl", "mean": 2.25, "tensor": [[2.9, 0, 0], [0, 2.9, 0], [0, 0, 0.96]]}, {"site": "O", "mean": -1.2, "tensor": [[-1.72, 0.51, 0.51], [0.51, -1.14, -0.3], [0.07, -0.04, -0.73]]}], "infrared_active_frequencies_cm-1": [79, 90, 130, 478, 608, 939, 949], "permittivity_that_each_adds": [0.81, 1.48, 0.25, 0.05, 0.02, 0.01, 0.24], "other_optical_frequencies_cm-1": [121], "highest_polar_longitudinal_frequency_cm-1": 1016}, "measured": ["The measured refractive index is 1.508, for light polarised along c, on a powder (Swanson et al., NBS Circular 539, 1959).", "The measured refractive index is 1.587, for light polarised in the basal plane, on a powder (Swanson et al., NBS Circular 539, 1959).", "An index that is measured with visible or near-infrared light lies above its long-wavelength limit, and the more so the nearer the light is to the gap."], "ground_state": {"method": "r²SCAN", "program": "dft", "energy_above_hull_meV_per_atom": 90, "magnetic_order": "none"}, "notes_on_the_results": {"notes": ["Of the 2.87 that the ions add to the mean permittivity, 1.48 comes from the vibration at 90 cm⁻¹ (kinetic energy 38% Cs, 34% O and 28% Cl), 0.81 from that at 79 cm⁻¹ (39% Cs, 36% O and 26% Cl) and 0.25 from that at 130 cm⁻¹ (96% O). The polar vibrations' mean frequency, weighted by what each adds and taken over inverse squares, is 93 cm⁻¹.", "The lowest optical vibration's kinetic energy is 39% Cs, 36% O and 26% Cl, and the highest one's 61% O and 39% Cl."]}, "run_times": {"this_property": ["r²SCAN DFPT Γ-point phonons, permittivity and Born charges with their ground state (5 atoms, 108 k-points, further k-points of its own for the field's response): 22 s on 4 vCPUs (Intel Xeon)."]}}